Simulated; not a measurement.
{"formula": "Cs6Au2ICl3", "space_group": "C2/m", "property": "Bader charges", "method": {"name": "r²SCAN+rVV10, with Bader's analysis of the density", "program": "our DFT code", "known_error": "In our tests on over 100 crystals, our DFT code's and VASP's mean charges of an element differed by 0.01 e in the median, and by about 0.3 e at most, in perchlorates, where our DFT code's match a calculation with all the electrons."}, "notes": ["A Bader charge is not an oxidation state: in a salt it's usually smaller, and in an alloy it also counts how the atoms share the space.", "Our own script averages the atoms' charges, and gives any maximum of the density on a bond between two like atoms of a non-metal or metalloid to those atoms.", "The values leave out spin–orbit coupling.", "The remaining notes are on the crystal's structure and ground state.", "In our tests on compounds of Rh, Ir, Pd, Pt or Au with oxygen or a halogen, the gap in r²SCAN+rVV10 was typically 30 to 50% narrower than HSE06's, which may itself be too wide."], "structure": {"cell": {"a": 22.015, "b": 5.022, "c": 10.119, "beta": 104.01}, "sites": [["Cs", "4i", 0.1639, 0, 0.5902], ["Cs", "4i", 0.1746, 0, 0.0805], ["Cs", "4i", 0.4987, 0, 0.2711], ["Au", "4i", 0.3319, 0, 0.6642], ["I", "2a", 0, 0, 0], ["Cl", "2c", 0, 0, 0.5], ["Cl", "4i", 0.3356, 0, 0.1681]], "relaxed_in": "r²SCAN+rVV10", "starting_structure": "a calculated one from the Alexandria database"}, "values": {"mean_charges_e": {"Cs": 0.82, "Au": -0.79, "I": -0.79, "Cl": -0.86}, "mean_basin_volumes_Å3": {"Cs": 40.4, "Au": 52.0, "I": 59.9, "Cl": 40.2}}, "ground_state": {"method": "r²SCAN+rVV10", "program": "our DFT code", "energy_above_hull_meV_per_atom": 72, "magnetic_order": "none"}, "notes_on_the_results": {"notes": ["The basins leave out 3% of the cell, where the density is under 0.001 electrons per bohr³."]}, "run_times": {"this_property": ["Our DFT code, r²SCAN+rVV10 single point with Bader charges (12 atoms, 80 k-points): 19 s on 16 vCPUs (Intel Xeon)."]}}